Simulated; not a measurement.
{"molecule": "LaH(vinyl)2", "what": "How hydridodivinyllanthanum ionises, takes up an electron and breaks into ions, in the gas", "formula": "C4H7La", "ligands": {"vinyl": "vinyl"}, "about": "Each species is calculated as one molecule in vacuum, in its lowest form found. Molecules are chosen to fill series, and some have never been made.", "note": "LaH(vinyl)2 has 2 further La–C contacts at a bonding distance (2.77 Å) and 2 further La–H contacts at a bonding distance (2.44 Å).", "series": ["The ions of MH(vinyl)2, in the gas", "The ions of LaHX2, in the gas", "The ions of LaH₃₋ₙ(vinyl)ₙ, in the gas", "Ions by the loss of H from MH(vinyl)2, in the gas", "Ions by the loss of H from LaHX2, in the gas", "Ions by the loss of vinyl from MH(vinyl)2, in the gas", "Ions by the loss of X from LaHX2, in the gas"], "method": {"program": "PySCF 2.15.1, with density fitting. Our own code converges most of its orbitals, by direct minimisation, moves the atoms, and does some of its sums in a faster order.", "structures": "Relaxed in ωB97X-D3(BJ) and def2-TZVP (def2-SVP on C and H past 12 atoms), with core potentials beyond Kr, and with diffuse s and p functions for an anion. Differences of its forces gave the harmonic vibrations. Hirshfeld's charges and spins rest on spherical, spin-restricted Hartree–Fock atoms in their ground configurations, with fractional fillings.", "search": "A neutral's shapes, conformers and spins were searched with the learned potential OrbMol-v2, and then with DFT. Each ion was relaxed in its likely spins, first in def2-SVP, from the neutral's structure, from forms that the potential proposed and, with up to 8 atoms, from stretched and bent ones. It's the lowest form that any start reached, even if its bonds changed. Other isomers weren't searched for, and may lie lower.", "energies": "Differences of single points on those structures, with all electrons and scalar relativity (X2C), in x2c-TZVPPall with diffuse s, p and d functions (on H, x2c-TZVPall with a diffuse s). Each electronic state is the lowest found in ωB97X-D3(BJ), and the other methods start from it. Open shells are unrestricted, and so is a singlet where that was found to lower it. The main method is ωB97M-V, whose VV10 term is added after convergence, and B2GP-PLYP is a double hybrid. Each species has the spin that is lowest in ωB97M-V, unless all three other functionals put another lower. PBE0, and r²SCAN more so, tend to spread a hole or an extra electron too widely, which makes such ions too stable. An anion counts only if it holds its electron, in ωB97M-V and at its own structure, since the energy of one that doesn't depends on the basis.", "CCSD(T)": "On BHandHLYP's determinant of the same state, in x2c-QZVPPall with diffuse s to f functions (on H, x2c-TZVPPall with diffuse s and p). The empty orbitals are cut to the natural ones with fillings over about 10⁻⁴, and MP2 adds the rest. The valence is correlated, with the outer core of groups 1 to 12 and the filled d shell of groups 13 and 14. It isn't extrapolated to a complete basis.", "shared_terms": "Every method's value includes the same spin–orbit shift, from two-component X2C with Boettger's screening, in a split-valence basis, with 30% exact and 70% non-collinear Slater exchange, whose spin part is scaled where a transition metal's spin would otherwise change. In tests that scaling itself lowered a state by up to 0.14 eV (2% of an ionisation energy), and which states had it isn't recorded. The shift can also miss much of a degenerate level's lowering, which matters most in small radicals of heavy metals. Adiabatic values and thresholds are for 0 K, with the same unscaled zero-point energies. Vertical ones have none. An affinity is positive where the anion lies below the neutral.", "neutrals_whose_search_was_refined_in_PBE0-D3(BJ)_in_dft": ["LaH(vinyl)2", "La(vinyl)2", "C2H3"]}, "checks_against_measurements": ["On 24 measured vertical ionisation energies of transition metals' compounds (d⁰ and d¹⁰ halides and oxides, metallocenes and two carbonyls), ωB97M-V is off by a mean of 0.22 eV (2.3%), which passes the limit of 5% that was set beforehand, as do its trends. It had no case like this one, so this counts as unchecked.", "On 23 measured adiabatic ionisation energies of transition metals' compounds (small oxides, carbonyls, Cp compounds and three monofluorides), ωB97M-V is off by a mean of 0.22 eV (2.9%), which passes the limit of 5% that was set beforehand, as do its trends. It had no case like this one, so this counts as unchecked.", "On 36 measured adiabatic electron affinities of transition metals' compounds (mostly oxides and carbonyls, with only two halides), ωB97M-V is off by a mean of 0.20 eV (9.8%), which passes the limit of 12% that was set beforehand, as do its trends. It had no case like this one, so this counts as unchecked.", "On 14 measured vertical detachment energies (two thirds of them of metal halides' closed-shell anions), ωB97M-V is off by a mean of 0.13 eV (2.7%), but that is too few to judge. It gave no value for 1 more. Its mean signed error is -2.0%, and its largest is 0.22 eV. Its differences between related molecules are 17% off, and 5 of the 5 that are clearly not zero have the right sign. The other methods' mean errors are PBE0-D3(BJ) 11.1% on 14, r²SCAN-D4 15.0% on 14, B2GP-PLYP-D3(BJ) 5.4% on 14, CCSD(T) 1.2% on 14.", "On 16 measured thresholds of dissociative ionisation (of halomethanes, three hydrides and three carbonyls), ωB97M-V is off by a mean of 0.25 eV (2.1%), which passes the limit of 3% that was set beforehand, as do its trends. It had no case like this one, so this counts as unchecked.", "Vertical affinities and the other thresholds have no check of their own."], "check_of_the_search": "120 of these molecules, of up to 25 atoms, were drawn at random and calculated again from other starts, with twice the search. Of 63 main-group ones, 59 kept their ionisation energies and adiabatic affinity within 0.05 eV (about 0.5% of an ionisation energy), and in 1 a value changed by over 0.2 eV or only one search found the ion. Of 57 with a transition metal, 54 kept their ionisation energies and adiabatic affinity within 0.05 eV (about 0.5% of an ionisation energy), and in none a value changed by over 0.2 eV or only one search found the ion.", "check_in_a_second_code": "Psi4 1.11 repeated ωB97M-V's single points for 56 small molecules drawn at random, from its own first guess and with no search for the electronic state. Of 99 adiabatic ionisation energies and affinities, 88 agree within 0.02 eV (about 0.2% of an ionisation energy, or 1% of an affinity), and 9 differ by over 0.1 eV. In 8 of those Psi4's total energies are the higher, as they would be if it stopped in a higher state. The median difference is 0.3 meV. ", "doubts": ["Some of these results are doubtful; see the notes after them."], "ionisation": {"vertical_ionisation_energy": {"eV": {"ωB97M-V": 8.5, "PBE0-D3(BJ)": 8.13, "r²SCAN-D4": 7.87, "B2GP-PLYP-D3(BJ)": 8.26, "CCSD(T)": 8.34}, "agreement": "They agree on its sign, and span 0.63 eV (7% of ωB97M-V's).", "of_which_eV": {"spin–orbit": 0.0}}, "adiabatic_ionisation_energy": {"the_ion_is": "rearranged", "eV": {"ωB97M-V": 5.05, "PBE0-D3(BJ)": 4.73, "r²SCAN-D4": 4.78, "B2GP-PLYP-D3(BJ)": 4.94, "CCSD(T)": 5.06}, "agreement": "They agree on its sign, and span 0.33 eV (7% of ωB97M-V's).", "of_which_eV": {"zero-point": 0.14, "spin–orbit": 0.01}}, "the_ion's_relaxation_from_the_neutral's_structure_in_ωB97M-V_eV": -3.6, "the_orbital_that_is_emptied_in_ωB97M-V": {"percent_on": {"H 1s": 61, "La 5d": 20, "C 2p": 7, "La 6s": 5}, "rms_radius_Å": 1.6, "without_that_electron_it_is_a": "doublet"}, "notes": ["LaH(vinyl)2⁺ has 1 new C–C contact at a bonding distance (1.42 Å).", "A spectrum is unlikely to show the adiabatic value, since that form is so unlike the neutral, and a barrier may lie between them.", "In the search's def2-SVP, the lowest form with the neutral's bonds is a doublet 3.0 eV higher, which may not be a minimum."]}, "attachment": {"vertical_electron_affinity": {"eV": {"ωB97M-V": 0.32, "PBE0-D3(BJ)": 0.49, "r²SCAN-D4": 0.5, "B2GP-PLYP-D3(BJ)": 0.43, "CCSD(T)": 0.47}, "agreement": "They agree on its sign, and span 0.18 eV (56% of ωB97M-V's).", "of_which_eV": {"spin–orbit": 0.0}}, "adiabatic_electron_affinity": {"eV": {"ωB97M-V": 0.43, "PBE0-D3(BJ)": 0.57, "r²SCAN-D4": 0.58, "B2GP-PLYP-D3(BJ)": 0.55, "CCSD(T)": 0.6}, "agreement": "They agree on its sign, and span 0.17 eV (40% of ωB97M-V's).", "of_which_eV": {"zero-point": 0.03, "spin–orbit": -0.01}}, "anion's_vertical_detachment_energy": {"eV": {"ωB97M-V": 0.53, "PBE0-D3(BJ)": 0.67, "r²SCAN-D4": 0.67, "B2GP-PLYP-D3(BJ)": 0.63, "CCSD(T)": 0.68}, "agreement": "They agree on its sign, and span 0.15 eV (28% of ωB97M-V's).", "of_which_eV": {"spin–orbit": 0.0}}, "the_ion's_relaxation_from_the_neutral's_structure_in_ωB97M-V_eV": -0.09, "the_extra_electron's_orbital_in_the_relaxed_anion_in_ωB97M-V": {"percent_on": {"La 6s": 40, "La 5d": 29, "beyond the free atoms' filled and partly filled shells": 26}, "rms_radius_Å": 3.0, "without_that_electron_it_is_a": "singlet"}}, "breaking": {"a_threshold_is": "The least energy that an electron has to bring, for two parts at rest in their lowest forms. An ion can appear later than that, since no barrier or rate of breaking is calculated, and attachment happens only at the molecule's resonances, which aren't calculated either. A negative threshold means that the step gives out energy. To break a bond into neutrals or an ion pair, an electron usually has to excite the molecule first, which can take several eV more than the energy given. Only the breaks that are listed were calculated, and another, such as one within a ligand or the loss of H2 or HX, may need less.", "breaks": [{"parts": [{"species": "La(vinyl)2", "name": "divinyllanthanum", "spins": {"La(vinyl)2": "doublet", "La(vinyl)2⁺": "singlet", "La(vinyl)2⁻": "singlet"}, "in_ωB97M-V_eV": {"adiabatic ionisation energy": 4.72, "adiabatic electron affinity": 0.62}, "notes": ["La(vinyl)2 has 2 further La–C contacts at a bonding distance (2.77, 2.84 Å) and 2 further La–H contacts at a bonding distance (2.46, 2.55 Å)."]}, {"species": "H", "name": "hydrogen atom", "spins": {"H": "doublet", "H⁺": "singlet", "H⁻": "singlet"}, "in_ωB97M-V_eV": {"adiabatic ionisation energy": 13.45, "adiabatic electron affinity": 0.76}}], "thresholds": [{"bond dissociation energy at 0 K": "LaH(vinyl)2 → La(vinyl)2 + H", "eV": {"ωB97M-V": 3.07, "PBE0-D3(BJ)": 2.84, "r²SCAN-D4": 2.85, "B2GP-PLYP-D3(BJ)": 2.86, "CCSD(T)": 2.94}, "agreement": "They agree on its sign, and span 0.23 eV (7% of ωB97M-V's).", "of_which_eV": {"zero-point": -0.14, "spin–orbit": 0.02}}, {"dissociative ionisation": "e⁻ + LaH(vinyl)2 → La(vinyl)2⁺ + H + 2 e⁻", "eV": {"ωB97M-V": 7.79, "PBE0-D3(BJ)": 7.64, "r²SCAN-D4": 7.67, "B2GP-PLYP-D3(BJ)": 7.66, "CCSD(T)": 7.77}, "agreement": "They agree on its sign, and span 0.15 eV (2% of ωB97M-V's).", "of_which_eV": {"zero-point": -0.12, "spin–orbit": -0.01}, "dissociation_energy_of_LaH(vinyl)2⁺_into_these_in_ωB97M-V_eV": 2.75}, {"dissociative ionisation": "e⁻ + LaH(vinyl)2 → La(vinyl)2 + H⁺ + 2 e⁻", "eV": {"ωB97M-V": 16.53, "PBE0-D3(BJ)": 16.48, "r²SCAN-D4": 16.46, "B2GP-PLYP-D3(BJ)": 16.43, "CCSD(T)": 16.54}, "agreement": "They agree on its sign, and span 0.11 eV (1% of ωB97M-V's).", "of_which_eV": {"zero-point": -0.14, "spin–orbit": 0.02}, "dissociation_energy_of_LaH(vinyl)2⁺_into_these_in_ωB97M-V_eV": 11.48}, {"dissociative attachment": "e⁻ + LaH(vinyl)2 → La(vinyl)2⁻ + H", "eV": {"ωB97M-V": 2.46, "PBE0-D3(BJ)": 2.33, "r²SCAN-D4": 2.26, "B2GP-PLYP-D3(BJ)": 2.24, "CCSD(T)": 2.18}, "agreement": "They agree on its sign, and span 0.28 eV (11% of ωB97M-V's).", "of_which_eV": {"zero-point": -0.17, "spin–orbit": 0.0}, "dissociation_energy_of_LaH(vinyl)2⁻_into_these_in_ωB97M-V_eV": 2.89}, {"dissociative attachment": "e⁻ + LaH(vinyl)2 → La(vinyl)2 + H⁻", "eV": {"ωB97M-V": 2.31, "PBE0-D3(BJ)": 2.26, "r²SCAN-D4": 2.17, "B2GP-PLYP-D3(BJ)": 2.35, "CCSD(T)": 2.22}, "agreement": "They agree on its sign, and span 0.18 eV (8% of ωB97M-V's).", "of_which_eV": {"zero-point": -0.14, "spin–orbit": 0.02}, "dissociation_energy_of_LaH(vinyl)2⁻_into_these_in_ωB97M-V_eV": 2.74}, {"ion pair": "e⁻ + LaH(vinyl)2 → La(vinyl)2⁺ + H⁻ + e⁻", "eV": {"ωB97M-V": 7.03, "PBE0-D3(BJ)": 7.06, "r²SCAN-D4": 6.99, "B2GP-PLYP-D3(BJ)": 7.15, "CCSD(T)": 7.05}, "agreement": "They agree on its sign, and span 0.16 eV (2% of ωB97M-V's).", "of_which_eV": {"zero-point": -0.12, "spin–orbit": -0.01}}]}, {"parts": [{"species": "LaH(vinyl)", "name": "hydrido(vinyl)lanthanum", "spins": {"LaH(vinyl)": "doublet", "LaH(vinyl)⁺": "singlet", "LaH(vinyl)⁻": "singlet"}, "in_ωB97M-V_eV": {"adiabatic ionisation energy": 5.11, "adiabatic electron affinity": 0.66}, "notes": ["LaH(vinyl) has 1 further La–C contact at a bonding distance (2.75 Å) and 1 further La–H contact at a bonding distance (2.43 Å)."]}, {"species": "C2H3", "name": "vinyl radical", "spins": {"C2H3": "doublet", "C2H3⁺": "singlet", "C2H3⁻": "singlet"}, "in_ωB97M-V_eV": {"adiabatic ionisation energy": 8.45, "adiabatic electron affinity": 0.7}}], "thresholds": [{"bond dissociation energy at 0 K": "LaH(vinyl)2 → LaH(vinyl) + C2H3", "eV": {"ωB97M-V": 3.49, "PBE0-D3(BJ)": 3.24, "r²SCAN-D4": 3.11, "B2GP-PLYP-D3(BJ)": 3.4, "CCSD(T)": 3.37}, "agreement": "They agree on its sign, and span 0.38 eV (11% of ωB97M-V's).", "of_which_eV": {"zero-point": -0.12, "spin–orbit": 0.01}}, {"dissociative ionisation": "e⁻ + LaH(vinyl)2 → LaH(vinyl)⁺ + C2H3 + 2 e⁻", "eV": {"ωB97M-V": 8.59, "PBE0-D3(BJ)": 8.46, "r²SCAN-D4": 8.36, "B2GP-PLYP-D3(BJ)": 8.6, "CCSD(T)": 8.56}, "agreement": "They agree on its sign, and span 0.24 eV (3% of ωB97M-V's).", "of_which_eV": {"zero-point": -0.09, "spin–orbit": 0.01}, "dissociation_energy_of_LaH(vinyl)2⁺_into_these_in_ωB97M-V_eV": 3.55}, {"dissociative ionisation": "e⁻ + LaH(vinyl)2 → LaH(vinyl) + C2H3⁺ + 2 e⁻", "eV": {"ωB97M-V": 11.94, "PBE0-D3(BJ)": 11.94, "r²SCAN-D4": 11.87, "B2GP-PLYP-D3(BJ)": 11.97, "CCSD(T)": 11.99}, "agreement": "They agree on its sign, and span 0.12 eV (1% of ωB97M-V's).", "of_which_eV": {"zero-point": -0.17, "spin–orbit": 0.01}, "dissociation_energy_of_LaH(vinyl)2⁺_into_these_in_ωB97M-V_eV": 6.89}, {"dissociative attachment": "e⁻ + LaH(vinyl)2 → LaH(vinyl)⁻ + C2H3", "eV": {"ωB97M-V": 2.83, "PBE0-D3(BJ)": 2.68, "r²SCAN-D4": 2.47, "B2GP-PLYP-D3(BJ)": 2.74, "CCSD(T)": 2.54}, "agreement": "They agree on its sign, and span 0.36 eV (13% of ωB97M-V's).", "of_which_eV": {"zero-point": -0.14, "spin–orbit": 0.0}, "dissociation_energy_of_LaH(vinyl)2⁻_into_these_in_ωB97M-V_eV": 3.26}, {"dissociative attachment": "e⁻ + LaH(vinyl)2 → LaH(vinyl) + C2H3⁻", "eV": {"ωB97M-V": 2.79, "PBE0-D3(BJ)": 2.72, "r²SCAN-D4": 2.65, "B2GP-PLYP-D3(BJ)": 2.8, "CCSD(T)": 2.7}, "agreement": "They agree on its sign, and span 0.15 eV (5% of ωB97M-V's).", "of_which_eV": {"zero-point": -0.14, "spin–orbit": 0.01}, "dissociation_energy_of_LaH(vinyl)2⁻_into_these_in_ωB97M-V_eV": 3.21}, {"ion pair": "e⁻ + LaH(vinyl)2 → LaH(vinyl)⁺ + C2H3⁻ + e⁻", "eV": {"ωB97M-V": 7.89, "PBE0-D3(BJ)": 7.94, "r²SCAN-D4": 7.9, "B2GP-PLYP-D3(BJ)": 7.99, "CCSD(T)": 7.89}, "agreement": "They agree on its sign, and span 0.10 eV (1% of ωB97M-V's).", "of_which_eV": {"zero-point": -0.11, "spin–orbit": 0.01}}]}], "notes": ["In ωB97M-V the lowest dissociative ionisation here is e⁻ + LaH(vinyl)2 → La(vinyl)2⁺ + H + 2 e⁻, at 7.79 eV. It's the lowest in the other methods too.", "In ωB97M-V the lowest dissociative attachment here is e⁻ + LaH(vinyl)2 → La(vinyl)2 + H⁻, at 2.31 eV. Another is lower in B2GP-PLYP-D3(BJ) and CCSD(T)."]}, "structures": [{"species": "LaH(vinyl)2", "spin": "singlet", "in_ωB97X-D3(BJ)": {"parts": [{"part": "La", "count": 1, "Hirshfeld_charge_e": 0.85}, {"part": "H", "count": 1, "distances_Å": {"La–H": 2.152}, "Hirshfeld_charge_e": -0.28}, {"part": "vinyl", "count": 2, "distances_Å": {"La–C": 2.451}, "Hirshfeld_charge_e": -0.28}], "angles_degrees": {"C–La–C": [115], "C–La–H": [113]}, "zero_point_energy_eV": 2.335, "atoms_Å": "La 0.000 0.000 0.000; H 1.181 1.063 -1.451; C -2.242 1.265 -1.035; C -2.260 0.914 0.254; H -3.070 1.664 -1.619; H -1.324 1.206 -1.664; H -3.209 1.042 0.774; C 0.248 -2.262 -1.588; C 0.110 -2.434 -0.270; H 0.247 -3.034 -2.355; H 0.414 -1.262 -2.052; H -0.021 -3.461 0.069"}}, {"species": "LaH(vinyl)2⁺", "spin": "doublet", "⟨S²⟩_in_ωB97M-V": 0.76, "starts_relaxed": {"by the learned potential": 34, "by DFT": 4}, "in_ωB97X-D3(BJ)": {"parts": [{"part": "La", "count": 1, "Hirshfeld_charge_e": 1.12, "Hirshfeld_spin": 0.29}, {"part": "H", "count": 1, "distances_Å": {"La–H": 2.052}, "Hirshfeld_charge_e": -0.22, "Hirshfeld_spin": 0.01}, {"part": "vinyl", "count": 2, "distances_Å": {"La–C": 2.699}, "Hirshfeld_charge_e": 0.05, "Hirshfeld_spin": 0.35}], "angles_degrees": {"C–La–C": [31], "C–La–H": [111]}, "zero_point_energy_eV": 2.477, "atoms_Å": "La 0.000 0.000 0.000; H 0.721 0.804 -1.745; C -2.400 0.370 -0.989; C -2.546 -0.839 -0.317; H -3.060 1.200 -0.770; H -1.871 0.432 -1.943; H -3.262 -0.885 0.498; C -0.684 -2.100 -1.413; C -1.743 -1.997 -0.517; H -0.124 -3.023 -1.492; H -0.586 -1.418 -2.261; H -1.918 -2.826 0.163"}}, {"species": "LaH(vinyl)2⁻", "spin": "doublet", "⟨S²⟩_in_ωB97M-V": 0.75, "starts_relaxed": {"by the learned potential": 34, "by DFT": 3}, "in_ωB97X-D3(BJ)": {"parts": [{"part": "La", "count": 1, "Hirshfeld_charge_e": 0.12, "Hirshfeld_spin": 0.93}, {"part": "H", "count": 1, "distances_Å": {"La–H": 2.217}, "Hirshfeld_charge_e": -0.3, "Hirshfeld_spin": 0.01}, {"part": "vinyl", "count": 2, "distances_Å": {"La–C": 2.501}, "Hirshfeld_charge_e": -0.41, "Hirshfeld_spin": 0.03}], "angles_degrees": {"C–La–C": [107], "C–La–H": [110]}, "zero_point_energy_eV": 2.304, "atoms_Å": "La 0.000 0.000 0.000; H -0.010 2.139 0.580; C -1.147 1.022 -2.422; C -1.165 -0.296 -2.193; H -1.513 1.533 -3.317; H -0.750 1.749 -1.684; H -1.594 -0.907 -2.991; C 2.812 0.469 -0.319; C 2.351 -0.787 -0.332; H 2.155 1.343 -0.136; H 3.849 0.782 -0.468; H 3.099 -1.563 -0.510"}}], "notes_on_the_results": {"doubts": ["In the reference determinant of CCSD(T), La(vinyl)2⁻ is a mixture of spins (⟨S²⟩ is 0.48, against 0.00 for a pure singlet), which makes CCSD(T) less sure.", "In the reference determinant of CCSD(T), LaH(vinyl)⁻ is a mixture of spins (⟨S²⟩ is 0.47, against 0.00 for a pure singlet), which makes CCSD(T) less sure."]}, "run_times": ["ωB97X-D3(BJ) relaxations of a neutral species, with its vibrations, and its single points in four functionals and with spin–orbit coupling, and its ions at that structure, its Hartree–Fock orbitals and its dipole in small fields, in PySCF, 2 runs (11 to 12 atoms): 652 to 1,251 s each on 8 vCPUs (AMD EPYC).", "CCSD(T) in a quadruple-zeta basis, in PySCF, 12 runs (11 to 12 atoms): 216 to 1,379 s each on 16 vCPUs (AMD EPYC, Intel Xeon).", "search over the ions' shapes, conformers and spins, with the learned potential OrbMol-v2, 4 runs (5 to 12 atoms): 39 to 133 s each on 4 vCPUs (AMD EPYC).", "ωB97X-D3(BJ) relaxations of a cation, with its vibrations, and its single points in four functionals and with spin–orbit coupling, in PySCF, 2 runs (11 to 12 atoms): 708 to 796 s each on 8 vCPUs (AMD EPYC, Intel Xeon).", "ωB97X-D3(BJ) relaxations of an anion, with its vibrations, and its single points in four functionals and with spin–orbit coupling, in PySCF, 2 runs (11 to 12 atoms): 996 to 1,160 s each on 8 vCPUs (AMD EPYC).", "ωB97X-D3(BJ) relaxations of a neutral species, with its vibrations, and its single points in four functionals and with spin–orbit coupling, and its ions at that structure, its Hartree–Fock orbitals and its dipole in small fields, in PySCF, 3 runs (1 to 7 atoms): 6 to 1,016 s each on 4 vCPUs (AMD EPYC).", "CCSD(T) in a quadruple-zeta basis, in PySCF, 6 runs (1 to 5 atoms): 4 to 20 s each on 4 vCPUs (AMD EPYC).", "ωB97X-D3(BJ) relaxations of a cation, with its vibrations, and its single points in four functionals and with spin–orbit coupling, in PySCF, 3 runs (1 to 7 atoms): 4 to 307 s each on 4 vCPUs (AMD EPYC).", "ωB97X-D3(BJ) relaxations of an anion, with its vibrations, and its single points in four functionals and with spin–orbit coupling, in PySCF, 3 runs (1 to 7 atoms): 4 to 1,720 s each on 4 vCPUs (AMD EPYC).", "search over shapes, conformers and spins, with the learned potential OrbMol-v2 (7 atoms): 21 s on 4 vCPUs (AMD EPYC).", "CCSD(T) in a quadruple-zeta basis, in PySCF, 3 runs (7 atoms): 71 to 733 s each on 8 vCPUs (AMD EPYC, Intel Xeon)."]}